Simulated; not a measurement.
{"formula": "C16H12BrMnN2O3S", "space_group": "P-1", "property": "Bader charges", "method": {"name": "r²SCAN+rVV10, with Bader's analysis of the density", "program": "our DFT code", "known_error": "In our tests on over 100 crystals, our DFT code's and VASP's mean charges of an element differed by 0.01 e in the median, and by about 0.3 e at most, in perchlorates, where our DFT code's match a calculation with all the electrons."}, "notes": ["Sites are numbered by element in the order of the structure's list, and are given only where an element's atoms differ by 0.05 e or more.", "A Bader charge is not an oxidation state: in a salt it's usually smaller, and in an alloy it also counts how the atoms share the space.", "Our own script averages the atoms' charges, and gives any maximum of the density on a bond between two like atoms of a non-metal or metalloid to those atoms."], "caution": "The crystal's structure or ground state is in some doubt; see the notes after the results.", "values": {"mean_charges_e": {"N": -1.29, "H": 0.09, "Mn": 1.21, "C": 0.28, "O": -1.21, "S": 0.09, "Br": -0.59}, "charges_of_unlike_sites_e": {"H1": 0.07, "H2": 0.12, "H3": 0.06, "H4": 0.11, "H5": 0.13, "H6": 0.1, "H7": 0.07, "H8": 0.11, "H9": 0.07, "H10": 0.09, "H11": 0.06, "H12": 0.08, "C1": 0.0, "C2": 0.34, "C3": 0.97, "C4": 0.96, "C5": -0.17, "C6": 0.67, "C7": -0.03, "C8": 0.49, "C9": -0.03, "C10": 0.94, "C11": 0.54, "C12": -0.03, "C13": -0.03, "C14": -0.01, "C15": -0.02, "C16": -0.14}, "mean_basin_volumes_Å3": {"N": 12.0, "H": 6.4, "Mn": 8.3, "C": 10.4, "O": 20.6, "S": 25.0, "Br": 41.1}}, "structure": {"cell": {"a": 7.425, "b": 9.078, "c": 12.777, "alpha": 95.83, "beta": 91.49, "gamma": 104.46}, "sites": [["N", "2i", 0.0466, 0.3956, 0.2768], ["N", "2i", 0.1917, 0.2597, 0.4126], ["H", "2i", 0.0926, 0.7657, 0.0507], ["H", "2i", 0.1134, 0.5992, 0.3774], ["H", "2i", 0.2409, 0.3186, 0.9983], ["H", "2i", 0.2713, 0.0698, 0.4543], ["H", "2i", 0.2701, 0.6043, 0.558], ["H", "2i", 0.2966, 0.6804, 0.7998], ["H", "2i", 0.3604, 0.9029, 0.1468], ["H", "2i", 0.4234, 0.1948, 0.6242], ["H", "2i", 0.3966, 0.778, 0.036], ["H", "2i", 0.4201, 0.4669, 0.6815], ["H", "2i", 0.4394, 0.5455, 0.9258], ["H", "2i", 0.4322, 0.1595, 0.8582], ["Mn", "2i", 0.05, 0.1709, 0.2717], ["C", "2i", 0.0079, 0.6692, 0.0846], ["C", "2i", 0.0259, 0.5305, 0.8017], ["C", "2i", 0.0472, 0.9794, 0.2958], ["C", "2i", 0.0887, 0.8975, 0.8482], ["C", "2i", 0.089, 0.5945, 0.1557], ["C", "2i", 0.1144, 0.4791, 0.3637], ["C", "2i", 0.1812, 0.3795, 0.9436], ["C", "2i", 0.1945, 0.4082, 0.442], ["C", "2i", 0.2133, 0.5826, 0.8334], ["C", "2i", 0.2526, 0.1908, 0.1992], ["C", "2i", 0.2738, 0.1881, 0.4783], ["C", "2i", 0.273, 0.4858, 0.5382], ["C", "2i", 0.2921, 0.5065, 0.9038], ["C", "2i", 0.3588, 0.2594, 0.5749], ["C", "2i", 0.3566, 0.4097, 0.6061], ["C", "2i", 0.4189, 0.8074, 0.121], ["O", "2i", 0.0453, 0.8587, 0.3165], ["O", "2i", 0.1749, 0.9473, 0.9258], ["O", "2i", 0.3793, 0.1975, 0.1475], ["S", "2i", 0.3283, 0.6457, 0.1913], ["Br", "2i", 0.2535, 0.8727, 0.6323]], "relaxed_in": "r²SCAN+rVV10", "starting_structure": "a measured one from the Crystallography Open Database"}, "ground_state": {"method": "r²SCAN+rVV10", "program": "our DFT code", "energy_above_hull_meV_per_atom": 277, "magnetic_order": "none"}, "notes_on_the_results": {"notes": ["The basins leave out 3% of the cell, where the density is under 0.001 electrons per bohr³.", "The remaining notes are on the crystal's structure and ground state.", "Its volume ends 8% smaller and its cell's c ends 6% shorter than in the measured structure from which it began. The calculation leaves out thermal and zero-point expansion.", "In our tests on crystals of molecules, so narrow a gap in r²SCAN+rVV10 was typically 25 to 40% narrower than HSE06's."]}, "run_times": {"this_property": ["Our DFT code, r²SCAN+rVV10 single point with Bader charges (72 atoms, 60 k-points): 64 s on 16 vCPUs (AMD EPYC)."]}}